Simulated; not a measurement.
{"formula": "Tl2ZnI4", "space_group": "P2_1", "property": "large polarons", "method": {"name": "r²SCAN+rVV10, by Fröhlich's model and Feynman's solution of it, from the band masses, the Born charges and the vibrations at Γ, with the response to a field in r²SCAN", "program": "dft", "known_error": "In our tests on six simple semiconductors and halides, the electrons' coupling lay within 20% of the value that follows from measurements in five (listed by Devreese, arXiv:cond-mat/0004497) and was half of it in CuCl (whose measured phonon we took from memory), and holes, edges of d or f bands and compounds of Pb, Bi or Po weren't tested."}, "notes": ["Spin–orbit coupling is left out. Where an edge is made of the levels of Tl or I, other than s levels, it can change that carrier's mass severalfold, and the other values change with the mass.", "Masses are in electron masses, at the polar phonons' energy from each band edge, and α is the Fröhlich coupling. The model leaves out short-range forces, which can trap a carrier whatever its α.", "Here k is in the reciprocal vectors of the cell that is given.", "The remaining notes are on the crystal's structure and ground state.", "Without spin–orbit coupling, the gap in r²SCAN+rVV10 of a halide of Tl or Pb is typically about 10% too narrow.", "With spin–orbit coupling a gap in r²SCAN+rVV10 is usually too narrow, so it needn't be nearer the real one than the gap without."], "caution": "Some of these results are doubtful; see the notes after them.", "structure": {"cell": {"a": 7.706, "b": 8.009, "c": 9.214, "beta": 107.61}, "sites": [["Tl", "2a", 0.2321, 0, 0.0566], ["Tl", "2a", 0.2506, 0.9899, 0.5647], ["Zn", "2a", 0.2159, 0.5452, 0.8005], ["I", "2a", 0.0243, 0.2712, 0.7487], ["I", "2a", 0.0345, 0.2799, 0.2679], ["I", "2a", 0.4044, 0.576, 0.0864], ["I", "2a", 0.4123, 0.5689, 0.615]], "relaxed_in": "r²SCAN+rVV10", "starting_structure": "a measured one from the Crystallography Open Database"}, "values": {"electron_frohlich_coupling": null, "electron_polaron_binding_meV": null, "electron_polaron_mass_m_e": null, "hole_frohlich_coupling": null, "hole_polaron_binding_meV": null, "hole_polaron_mass_m_e": null, "mean_longitudinal_polar_phonon_meV": null}, "ground_state": {"method": "r²SCAN+rVV10", "program": "dft", "energy_above_hull_meV_per_atom": 1, "magnetic_order": "none"}, "notes_on_the_results": {"notes": ["A polar vibration is so soft that the coupling depends on small errors in the forces. The lowest polar one lies at 23 cm⁻¹, and its kinetic energy is 63% Tl and 33% I. Adding (2.5 meV)² to the square of each vibration's energy changes the coupling by more than our limit of 8%.", "ε∞ is 4.96 and ε₀ is 12.2, and 1/ε∞ − 1/ε₀, as a mean over directions, is 0.119. The longitudinal polar modes that screen most lie between 6 and 23 meV. One mean stands for them only roughly. Of all this, only ε∞ counts as a value.", "Electrons, at Γ: the conductivity mass is 1.0, and α uses ⟨√m⟩² = 1.1. Summed over the polar modes, α is 4.55, and with a mean phonon of 10 meV the length √(ħ/2mω) is 18.5 Å. The polaron is bound by 50.9 meV, and its mass is 3.8. None of these numbers for the electrons counts as a value, since they rest on that soft vibration, and since in r²SCAN+rVV10 another valley at the zone-boundary point k = (0.5, 0, 0), or a flat stretch of the band, lies within 0.05 eV of their edge, and the model leaves that out.", "Holes, at a point near k = (0.17, 0.08, 0.39): the conductivity mass is 0.94, and α uses ⟨√m⟩² = 1.1. Summed over the polar modes, α is 4.74, and with a mean phonon of 10 meV the length √(ħ/2mω) is 18.2 Å. The polaron is bound by 52.5 meV, and its mass is 5.5. With the band's anisotropy, the coupling is taken to add to the polaron's mass as α = 5.76 would in a round band. By direction and band, the masses run from about 0.53 to 4.6 or more, so one mass stands for them only roughly. The polaron's mass is unsure, since at so strong a coupling it rises steeply with any error in α, and the carrier may trap itself. None of these numbers for the holes counts as a value, since they rest on that soft vibration, and since in r²SCAN+rVV10 another valley at the zone-boundary point k = (0.5, 0, 0), or a flat stretch of the band, lies within 0.05 eV of their edge, and the model leaves that out."]}, "run_times": {"this_property": ["r²SCAN+rVV10 finite-difference Γ-point phonons with their ground state (14 atoms, 3×3×3 k-mesh): 3.5 min on 16 vCPUs (AMD EPYC).", "r²SCAN DFPT permittivity and Born charges with their ground state (14 atoms, 3×3×3 k-mesh, further k-points of its own for the field's response): 42 s on 16 vCPUs (AMD EPYC).", "r²SCAN+rVV10 single point with band energies, 4 runs (14 atoms, 3×3×3 k-mesh): from 11 s (bands at 15 k-points) to 70 s (bands at 393 k-points) on 16 vCPUs (AMD EPYC), summing to 2.3 min.", "r²SCAN+rVV10 single point with band energies, 3 runs (14 atoms, 3×3×3 k-mesh): from 21 s (bands at 5 k-points) to 24 s (bands at 1 k-point) on 4 vCPUs, summing to 68 s.", "Together these used 1.8 vCPU-hours."]}}